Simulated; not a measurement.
{"material": "amorphous SiO₂/largely crystalline HfO₂ with an oxide layer of 50% In and 50% Nb", "family": "dipole layers between amorphous silica and largely crystalline hafnia", "design": {"dopant": "Nb", "codopant": "In", "share": 50}, "added_cations_1e14_per_cm2": {"In": 3.63, "Nb": 3.63}, "method": "Learned potentials made this structure. NEP89 quenched the two films, and PET-MAD relaxed them, and then, with every mass set to 25 u, melted the middle of the stack at 5000 K, held it at 3200 K for 4.5 ps, cooled it to 1400 K in 9 ps and then to 100 K, and relaxed it. r²SCAN at 500 eV (PAW, Γ point, dipole correction) then relaxed it for up to 12 steps, towards 0.12 eV/Å. Atoms tagged 0 stayed where the potentials put them, and those tagged 2 moved as one body. The undoped stacks' and crystalline oxides' values were calculated beforehand in the DFT code, with the same PAW files. A threshold shift is the vacuum step of a blank, which is the same stack with a layer of HfO₂, less this stack's.", "check_against_measurements": "This method missed its check: for six elements, differences between mean shifts were 0.32 V off, where 0.25 was allowed and predicting no change gives 0.44. That supports a large change's direction, and not its size. The other quantities are unchecked. No measured shift was compared for In. No measured shift was compared for Nb.", "limits": "There is no silicon channel, gate metal or fixed charge, and the layer was put at the interface by hand. The potentials have no explicit long-range electrostatics. PET-MAD's energies favour large dipoles more than r²SCAN's do, so it probably exaggerates differences between layers. The slab's free faces can set its gap. The melt's height is fixed by an assumed volume for each oxide, which the added thickness mostly repeats.", "note": "This is one small glass. Its step scatters from glass to glass by 0.6 to 1.2 V, depending on the layer, so only the mean of many is a prediction. A state's shares are as the DFT code divides it among the atoms, and another division would give other shares.", "zero_of_the_shifts": "The blank only adds HfO₂ to HfO₂, which should shift nothing, yet its vacuum step lies 0.26 ± 0.05 V from that of the stack with no layer, for an unknown cause. So the zero of these shifts is unsure by about that much, and those from the blank were mostly more negative than the measured ones. This layer's mean shift is negative from the blank and positive from the stack with no layer, so the calculation doesn't show which way it moves a threshold.", "threshold_shift_of_all_cells_V": {"mean": -0.036, "standard_error": 0.068, "cells": 126, "mean_from_the_stack_with_no_layer": 0.229}, "r2SCAN": {"vacuum_step_hafnia_less_silica_eV": -1.935, "slab_gap_eV": 3.148, "highest_filled_state_shares": {"O": 0.94, "Si": 0.0, "Hf": 0.02, "Nb": 0.01, "In": 0.03}, "lowest_empty_state_shares": {"O": 0.32, "Si": 0.0, "Hf": 0.07, "Nb": 0.6, "In": 0.01}, "threshold_shift_V": 0.41, "largest_force_left_eV_per_angstrom": 0.111, "dopants": {"In": {"effective_coordination_number": 4.78, "oxygen_bond_angstrom": 2.137, "share_of_its_oxygens_on_Si": 0.33, "share_of_its_oxygens_on_Hf": 0.57}, "Nb": {"effective_coordination_number": 4.81, "oxygen_bond_angstrom": 1.925, "share_of_its_oxygens_on_Si": 0.1, "share_of_its_oxygens_on_Hf": 0.65}}, "Si_O_Si_bridges": 43, "oxygens_on_one_Si": 10, "O_O_bonds": 0}, "structure_from_the_learned_potentials": {"cell_angstrom": [10.5, 10.5, 29.0], "elements": "O Si Si O O O Si O O O O Si O Si Si O Si Si O O O Si Si O O O O O O O O O Si O O O Si Si O O O Si O O O O Si O Si O Si O O O O Si O O Si Si O O Si Si O O Si O Si O O O Hf O O Hf O O Hf O O O Hf Hf Hf O O Hf O O Hf O O Hf O O O Hf O O O O O O Hf Hf O O O O O O O O O O O Hf Hf O O O O O O Hf Hf O O Hf O O Hf Hf Hf O O O O Hf O Hf Hf Hf O O O O O O O Nb In O Nb Nb In O O O In O O O In O O Nb", "tags": "110111100111101011111011101101111001010000000011000001100111110010010000122122112221122122111222111111122111211212221221112122122211222221111221111111111111111111111111", "positions_angstrom": [[3.312, 3.042, 10.831], [1.644, 7.942, 9.118], [0.545, 3.571, 8.607], [0.976, 1.992, 11.84], [9.982, 4.114, 9.717], [8.856, 2.752, 11.512], [4.707, 2.375, 11.43], [4.433, 6.752, 5.02], [5.133, 9.379, 5.516], [9.709, 0.422, 10.576], [4.855, 5.488, 9.261], [9.637, 7.069, 10.556], [9.534, 0.873, 13.309], [8.955, 9.348, 6.657], [8.566, 8.787, 16.464], [5.259, 4.156, 5.076], [9.782, 6.809, 12.836], [0.517, 8.14, 15.191], [0.538, 3.686, 14.214], [5.414, 1.506, 10.213], [10.404, 5.999, 11.548], [8.358, 6.497, 7.91], [3.52, 9.588, 10.958], [3.938, 7.059, 16.416], [4.107, 1.771, 12.858], [4.256, 7.725, 7.458], [8.592, 6.522, 9.497], [0.474, 7.108, 16.406], [6.817, 6.023, 7.834], [6.163, 1.16, 14.597], [8.846, 5.861, 13.733], [4.846, 9.526, 10.015], [5.756, 0.155, 9.31], [9.848, 2.943, 7.633], [9.446, 10.3, 7.871], [3.8, 9.237, 12.472], [4.066, 5.213, 5.454], [2.112, 1.962, 10.61], [5.896, 3.523, 7.487], [5.955, 1.586, 5.561], [10.474, 4.151, 5.344], [6.244, 3.152, 5.941], [1.408, 8.662, 7.694], [2.59, 8.597, 5.453], [10.284, 9.016, 5.731], [8.441, 7.936, 7.231], [8.536, 3.308, 9.999], [1.425, 2.375, 9.218], [6.064, 0.06, 6.175], [7.864, 3.404, 5.754], [1.165, 8.214, 6.161], [2.559, 4.74, 5.007], [1.379, 4.453, 7.51], [8.255, 1.962, 9.132], [2.782, 0.522, 10.656], [1.242, 4.994, 5.958], [0.971, 6.608, 5.99], [2.41, 6.521, 8.905], [9.819, 1.464, 11.866], [8.739, 0.422, 9.236], [7.31, 10.164, 9.456], [7.212, 4.196, 9.682], [9.262, 3.897, 6.418], [3.867, 6.323, 8.247], [2.474, 8.583, 10.298], [5.434, 0.229, 7.674], [4.122, 8.143, 5.86], [0.145, 7.897, 9.664], [6.134, 4.733, 8.548], [9.126, 5.378, 7.06], [7.634, 10.082, 6.018], [3.843, 5.244, 7.053], [3.554, 2.463, 18.446], [5.601, 7.661, 22.177], [5.6, 10.384, 21.983], [7.547, 2.256, 18.627], [9.101, 7.66, 22.175], [7.353, 5.174, 23.938], [0.31, 7.378, 18.383], [7.081, 4.226, 18.825], [9.103, 10.384, 21.984], [0.35, 2.734, 23.988], [9.101, 3.881, 23.565], [8.965, 5.103, 19.888], [5.699, 2.977, 14.032], [3.85, 5.175, 23.938], [9.099, 2.41, 22.175], [4.0, 7.746, 18.344], [3.85, 7.983, 23.99], [7.35, 2.733, 23.993], [9.074, 9.923, 19.853], [0.423, 0.951, 20.254], [1.929, 8.915, 15.124], [9.102, 9.13, 23.567], [0.351, 7.982, 23.99], [0.352, 10.425, 23.94], [7.265, 9.171, 19.919], [2.305, 5.096, 19.858], [5.636, 6.444, 18.269], [7.254, 2.005, 16.709], [7.355, 6.18, 20.458], [0.436, 7.438, 13.738], [3.856, 9.046, 20.021], [0.35, 5.175, 23.938], [2.102, 3.88, 23.564], [5.75, 0.451, 16.517], [3.929, 6.399, 20.309], [3.628, 4.191, 17.24], [7.351, 10.423, 23.94], [3.641, 1.118, 20.193], [0.41, 8.843, 19.881], [9.103, 5.134, 21.98], [5.592, 1.467, 18.516], [2.102, 10.383, 21.983], [5.602, 5.135, 21.982], [5.602, 2.41, 22.178], [2.321, 9.117, 17.851], [5.602, 3.881, 23.565], [7.35, 6.546, 22.464], [3.69, 6.142, 14.07], [7.318, 1.188, 20.371], [0.359, 5.962, 20.239], [2.102, 2.409, 22.175], [1.739, 1.007, 15.125], [3.851, 2.734, 23.991], [3.851, 1.294, 22.466], [5.613, 5.256, 19.872], [7.352, 7.982, 23.992], [2.1, 5.134, 21.982], [2.101, 9.13, 23.566], [9.405, 3.258, 19.242], [5.265, 9.43, 17.923], [0.35, 6.545, 22.464], [5.602, 9.131, 23.567], [0.35, 1.294, 22.465], [2.1, 7.661, 22.174], [3.851, 10.424, 23.941], [3.931, 1.446, 16.656], [5.974, 4.801, 15.536], [2.107, 10.148, 19.803], [9.08, 0.854, 18.458], [7.35, 1.295, 22.466], [3.85, 6.546, 22.464], [5.591, 10.258, 19.822], [7.914, 3.119, 14.177], [2.204, 6.547, 18.513], [3.815, 3.615, 14.611], [7.612, 10.065, 16.193], [9.776, 9.176, 15.394], [10.256, 2.164, 16.652], [8.95, 4.601, 16.336], [4.156, 5.268, 15.739], [2.231, 2.503, 13.793], [7.742, 7.495, 16.072], [0.198, 2.054, 18.371], [2.646, 10.458, 16.293], [8.428, 1.16, 15.027], [1.941, 1.015, 18.091], [1.634, 3.404, 18.94], [5.825, 3.348, 12.086], [3.675, 8.154, 14.167], [9.292, 8.821, 17.938], [4.254, 9.785, 15.482], [8.968, 7.858, 11.851], [7.337, 5.787, 17.035], [4.093, 3.874, 19.837], [9.139, 6.246, 18.344], [9.323, 4.257, 14.618]]}, "structure_after_r2SCAN": {"cell_angstrom": [10.5, 10.5, 29.0], "elements": "O Si Si O O O Si O O O O Si O Si Si O Si Si O O O Si Si O O O O O O O O O Si O O O Si Si O O O Si O O O O Si O Si O Si O O O O Si O O Si Si O O Si Si O O Si O Si O O O Hf O O Hf O O Hf O O O Hf Hf Hf O O Hf O O Hf O O Hf O O O Hf O O O O O O Hf Hf O O O O O O O O O O O Hf Hf O O O O O O Hf Hf O O Hf O O Hf Hf Hf O O O O Hf O Hf Hf Hf O O O O O O O Nb In O Nb Nb In O O O In O O O In O O Nb", "tags": "110111100111101011111011101101111001010000000011000001100111110010010000122122112221122122111222111111122111211212221221112122122211222221111221111111111111111111111111", "positions_angstrom": [[3.353, 3.04, 10.824], [1.645, 7.946, 9.115], [0.545, 3.571, 8.607], [1.018, 2.004, 11.798], [9.987, 4.11, 9.718], [8.882, 2.733, 11.487], [4.757, 2.37, 11.402], [4.433, 6.752, 5.02], [5.133, 9.379, 5.516], [9.736, 0.418, 10.551], [4.857, 5.488, 9.26], [9.65, 7.062, 10.539], [9.625, 0.88, 13.275], [8.955, 9.348, 6.657], [8.71, 8.829, 16.394], [5.259, 4.156, 5.076], [9.891, 6.834, 12.811], [0.655, 8.165, 15.114], [0.674, 3.728, 14.163], [5.44, 1.489, 10.192], [10.46, 6.004, 11.514], [8.358, 6.497, 7.91], [3.537, 9.582, 10.933], [4.094, 7.127, 16.304], [4.192, 1.771, 12.837], [4.256, 7.725, 7.458], [8.587, 6.513, 9.503], [0.624, 7.137, 16.334], [6.817, 6.023, 7.834], [6.286, 1.196, 14.523], [8.991, 5.908, 13.77], [4.851, 9.502, 9.979], [5.77, 0.135, 9.297], [9.848, 2.943, 7.633], [9.446, 10.3, 7.871], [3.841, 9.244, 12.444], [4.066, 5.213, 5.454], [2.153, 1.966, 10.575], [5.896, 3.523, 7.487], [5.955, 1.586, 5.561], [10.474, 4.151, 5.344], [6.244, 3.152, 5.941], [1.408, 8.662, 7.694], [2.59, 8.597, 5.453], [10.284, 9.016, 5.731], [8.441, 7.936, 7.231], [8.542, 3.298, 9.982], [1.448, 2.38, 9.195], [6.064, 0.06, 6.175], [7.864, 3.404, 5.754], [1.165, 8.214, 6.161], [2.559, 4.74, 5.007], [1.379, 4.453, 7.51], [8.25, 1.95, 9.121], [2.821, 0.527, 10.625], [1.242, 4.994, 5.958], [0.971, 6.608, 5.99], [2.415, 6.527, 8.912], [9.876, 1.47, 11.824], [8.745, 0.415, 9.229], [7.322, 10.146, 9.457], [7.224, 4.19, 9.668], [9.262, 3.897, 6.418], [3.867, 6.323, 8.247], [2.448, 8.601, 10.305], [5.434, 0.229, 7.674], [4.122, 8.143, 5.86], [0.136, 7.891, 9.629], [6.134, 4.733, 8.548], [9.126, 5.378, 7.06], [7.634, 10.082, 6.018], [3.843, 5.244, 7.053], [3.708, 2.499, 18.376], [5.755, 7.692, 22.096], [5.753, 10.415, 21.902], [7.703, 2.297, 18.544], [9.254, 7.692, 22.094], [7.506, 5.206, 23.857], [0.469, 7.434, 18.311], [7.229, 4.262, 18.766], [9.257, 10.415, 21.903], [0.504, 2.765, 23.907], [9.254, 3.913, 23.484], [9.115, 5.156, 19.805], [5.836, 3.022, 13.969], [4.003, 5.206, 23.858], [9.252, 2.441, 22.094], [4.147, 7.777, 18.248], [4.003, 8.014, 23.909], [7.504, 2.764, 23.913], [9.222, 9.977, 19.773], [0.568, 1.003, 20.177], [2.057, 8.958, 15.064], [9.256, 9.162, 23.486], [0.505, 8.014, 23.909], [0.505, 10.456, 23.86], [7.422, 9.211, 19.829], [2.459, 5.137, 19.778], [5.763, 6.461, 18.17], [7.375, 2.058, 16.635], [7.5, 6.225, 20.375], [0.589, 7.46, 13.663], [3.997, 9.082, 19.934], [0.503, 5.206, 23.858], [2.255, 3.912, 23.484], [5.875, 0.473, 16.44], [4.085, 6.441, 20.229], [3.771, 4.225, 17.182], [7.504, 10.455, 23.86], [3.793, 1.154, 20.126], [0.561, 8.892, 19.823], [9.256, 5.166, 21.9], [5.75, 1.481, 18.447], [2.255, 10.415, 21.903], [5.755, 5.166, 21.901], [5.755, 2.441, 22.097], [2.438, 9.157, 17.78], [5.755, 3.912, 23.484], [7.504, 6.577, 22.384], [3.741, 6.138, 14.023], [7.48, 1.225, 20.29], [0.514, 6.008, 20.159], [2.255, 2.44, 22.095], [1.843, 1.06, 15.087], [4.004, 2.765, 23.91], [4.004, 1.326, 22.386], [5.76, 5.296, 19.798], [7.505, 8.014, 23.911], [2.253, 5.166, 21.901], [2.255, 9.162, 23.485], [9.552, 3.314, 19.168], [5.409, 9.451, 17.848], [0.503, 6.576, 22.383], [5.755, 9.162, 23.486], [0.503, 1.326, 22.384], [2.254, 7.692, 22.093], [4.004, 10.456, 23.861], [4.074, 1.478, 16.593], [6.112, 4.853, 15.451], [2.257, 10.182, 19.734], [9.233, 0.903, 18.376], [7.503, 1.326, 22.386], [4.004, 6.577, 22.383], [5.742, 10.289, 19.742], [8.044, 3.17, 14.124], [2.359, 6.58, 18.427], [3.956, 3.632, 14.565], [7.75, 10.106, 16.149], [9.904, 9.185, 15.304], [10.401, 2.238, 16.598], [9.082, 4.607, 16.327], [4.29, 5.296, 15.668], [2.35, 2.547, 13.734], [7.868, 7.544, 16.03], [0.352, 2.114, 18.31], [2.768, 10.505, 16.216], [8.524, 1.204, 14.962], [2.086, 1.058, 18.022], [1.788, 3.446, 18.886], [5.883, 3.364, 12.022], [3.805, 8.16, 14.143], [9.466, 8.884, 17.854], [4.386, 9.831, 15.408], [9.028, 7.859, 11.85], [7.482, 5.819, 16.959], [4.247, 3.916, 19.757], [9.29, 6.313, 18.276], [9.47, 4.283, 14.603]]}, "run_times": ["melt and quench of 2 cells with the learned potential PET-MAD, 64 runs (168 atoms): 4,223 to 6,777 s each on 4 vCPUs (AMD EPYC).", "r²SCAN relaxation, 127 runs (168 atoms): 143 to 1,041 s each on 16 vCPUs (AMD EPYC, Intel Xeon).", "HSE06 single point, 4 runs (168 atoms): 606 to 761 s each on 16 vCPUs (AMD EPYC, Intel Xeon)."]}